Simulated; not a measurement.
{"formula": "AgScCr2O8", "space_group": "I-4m2", "property": "refractive index and optical absorption", "method": {"name": "r²SCAN by independent particles, moved to HSE06's gap, without excitons, local fields, phonons or spin–orbit coupling", "program": "dft"}, "notes": ["The onsets share the error of HSE06's gap. In our tests on eight compounds of Cr, Fe, Co or Ni without moments, HSE06's gap was always wider than the measured one, by 0.5 to 2.3 eV, about as much as it lay above plain r²SCAN's."], "caution": "Some of these results are doubtful; see the notes after them.", "structure": {"cell": {"a": 6.974, "c": 6.085}, "sites": [["Ag", "2a", 0, 0, 0], ["Sc", "2c", 0, 0.5, 0.25], ["Cr", "2b", 0, 0, 0.5], ["Cr", "2d", 0, 0.5, 0.75], ["O", "8i", 0.1965, 0, 0.6505], ["O", "8i", 0.3209, 0, 0.0729]], "relaxed_in": "r²SCAN", "starting_structure": "a calculated one from the Alexandria database"}, "values": {"refractive_index_at_long_wavelengths": 2.48, "electronic_permittivity": 6.13, "refractive_index_at_589_nm": 2.82, "refractive_index_at_589_nm_by_polarisation": {"across c": 2.79, "along c": 2.87}, "birefringence_at_long_wavelengths": 0.098, "birefringence_at_589_nm": 0.074, "abbe_number": null, "onset_of_direct_absorption_at_1_per_μm_eV": 2.2, "onset_above_band_gap_eV": 0.44, "onset_of_direct_absorption_at_10_per_μm_eV": 2.54, "direct_absorption_at_589_nm_per_μm": 0.47, "efficiency_of_an_ideal_solar_cell_0.5_μm_thick_by_direct_absorption_percent": 14.9}, "ground_state": {"method": "r²SCAN", "program": "dft", "energy_above_hull_meV_per_atom": 35, "magnetic_order": "none"}, "notes_on_the_results": {"notes": ["The shift to HSE06's gap, of 0.95 eV, is probably set by d or f levels. It would then be false for the other transitions, and this spectrum far from the real one.", "Every transition is moved up by 0.95 eV, which makes the least direct gap 1.77 eV, as in HSE06. That is also its band gap.", "The transition across r²SCAN's least direct gap, at Γ, is forbidden or nearly so: its Kane energy 2|p|²/m is under 0.01 eV. No transition at that point up to 3.0 eV higher has a mean Kane energy of 1 eV.", "Direct absorption that is under 1 per μm, but can still matter in a thick piece, begins at the least direct gap of 1.77 eV.", "Some polarisation reaches 1 per μm at 2.18 eV, and at 2.35 eV all of them do, a spread of 0.16 eV. By axis, it is first reached at 2.18 eV across c and 2.35 eV along c.", "Up to 9 eV, the mean ε₂, smoothed, has 5 peaks, of which the lowest in energy and the most prominent are 6.8 at 3.0 eV, 4.3 at 3.5 eV, 8.5 at 5.0 eV and 6.5 at 7.9 eV.", "Light of 589 nm lies above the direct gap, so the index there is the real part of a complex one, which we haven't tested and which can change fast with the wavelength. The mean index rises by 0.3247 from 656 to 486 nm, for an Abbe number of 5.6, which doesn't count, since the crystal absorbs at or near those wavelengths.", "Sunlight (AM1.5G) offers 20.6 mA/cm² above the band gap of 1.77 eV, of which a film 500 nm thick on a mirror, with no reflection at its front, absorbs 11.1. With only the radiative loss of a perfect absorber with that gap, a film's efficiency would be 14.9%. That is as uncertain as the absorption near the edge.", "The shift exceeds the gap that it corrects, so the strength of the absorption near the edge is uncertain.", "The remaining notes are on the crystal's structure and ground state.", "At its size, the gap in r²SCAN is typically 20 to 40% too narrow, by our tests, and can be under half the real one."], "on_the_method": {"known_error": "In our test on pyrite, in which so large a shift was set by d levels, this method put the edge of absorption over 1 eV too high."}}, "run_times": {"this_property": ["HSE06 single point with band energies (12 atoms, 5×5×5 k-mesh, bands at 4 k-points): 43 s on 16 vCPUs (AMD EPYC).", "r²SCAN single point with independent-particle optics, 2 runs (12 atoms, 6×6×6 k-mesh): 26 s (1 k-point for the optics, 31 empty bands) and 3.1 min (49 empty bands) on 4 vCPUs (AMD EPYC).", "Together these used 25 vCPU-minutes."]}}